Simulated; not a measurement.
{"formula": "NaMnSb", "space_group": "P4/nmm", "property": "refractive index and optical absorption", "method": {"name": "r²SCAN by independent particles, moved to HSE06's gap, without excitons, local fields, phonons or spin–orbit coupling", "program": "dft", "known_error": "We have no test on magnets, and in our tests on 54 other crystals with direct gaps over 1.2 eV, it missed the refractive index measured below the gap by 3% on average."}, "notes": ["In a magnet one shift for all transitions is crude, and those within an ion's own shell, which colour many such crystals, are missing. If p, d or f levels of Sb form a band edge, spin–orbit coupling mixes them, which can shrink the spread between polarisations.", "Spin–orbit coupling, which is left out, narrows the band gap by an estimated 0.09 eV, and may move the onsets by as much.", "The onsets share the error of HSE06's gap. We have no test on such magnets, and in our tests on 44 magnetic insulators of 3d metals HSE06 missed the measured gap by 0.7 eV on average.", "The remaining notes are on the crystal's structure and ground state.", "r²SCAN can choose the wrong magnetic order, or give one to a crystal that really has none."], "caution": "Some of these results are doubtful; see the notes after them.", "structure": {"origin_choice": 2, "cell": {"a": 4.45, "c": 7.487}, "sites": [["Na", "2c", 0.25, 0.25, 0.348], ["Mn", "2a", 0.75, 0.25, 0], ["Sb", "2c", 0.25, 0.25, 0.7798]], "relaxed_in": "r²SCAN", "starting_structure": "a calculated one from the Materials Project"}, "values": {"refractive_index_at_long_wavelengths": 3.01, "electronic_permittivity": 9.08, "refractive_index_at_589_nm": 3.74, "refractive_index_at_589_nm_by_polarisation": {"across c": 3.81, "along c": 3.61}, "birefringence_at_long_wavelengths": 0.221, "birefringence_at_589_nm": 0.197, "abbe_number": null, "onset_of_direct_absorption_at_1_per_μm_eV": 1.72, "onset_above_band_gap_eV": 0.41, "onset_of_direct_absorption_at_10_per_μm_eV": 2.16, "direct_absorption_at_589_nm_per_μm": 9.4, "efficiency_of_an_ideal_solar_cell_0.5_μm_thick_by_direct_absorption_percent": 19.9}, "ground_state": {"method": "r²SCAN", "program": "dft", "energy_above_hull_meV_per_atom": 0, "magnetic_order": "antiferromagnetic"}, "notes_on_the_results": {"notes": ["Every transition is moved up by 0.45 eV, which makes the least direct gap 1.72 eV, as in HSE06. The band gap in HSE06 is 1.31 eV, and without phonons nothing is absorbed between the two.", "The transition across r²SCAN's least direct gap, at Γ, is allowed: its Kane energy 2|p|²/m is 1.07 eV, as a mean over polarisations (1.6 across c and 0.00 along c). That is summed over the 2 transitions within about 0.03 eV of the lowest.", "Some polarisation reaches 1 per μm at 1.72 eV, and at 1.88 eV all of them do, a spread of 0.16 eV. By axis, it is first reached at 1.72 eV across c and 1.88 eV along c.", "Up to 9 eV, the mean ε₂, smoothed, has peaks of 12 at 2.8 eV, 13 at 3.5 eV, 9.9 at 4.5 eV and 9.5 at 5.3 eV.", "Light of 589 nm lies above the direct gap, so the index there is the real part of a complex one, which we haven't tested and which can change fast with the wavelength. The mean index rises by 0.4463 from 656 to 486 nm, for an Abbe number of 6.1, which doesn't count, since the crystal absorbs at or near those wavelengths.", "Sunlight (AM1.5G) offers 35.6 mA/cm² above the band gap of 1.31 eV, of which a film 500 nm thick on a mirror, with no reflection at its front, absorbs 21.6 by direct transitions. With only the radiative loss of a perfect absorber with that gap, a film's efficiency would be 19.9%. With so indirect a gap a real film also absorbs with a phonon's help, as silicon does, and could be far more efficient.", "The remaining notes are on the crystal's structure and ground state.", "Without a U, the gap in r²SCAN of a compound with moments on an open d shell can be several times too narrow."]}, "run_times": {"this_property": ["HSE06 single point with band energies (6 atoms, 75 k-points, bands at 5 k-points, spin-polarised): 50 s on 16 vCPUs (AMD EPYC).", "HSE06 single point (6 atoms, 75 k-points, spin-polarised): 43 s on 16 vCPUs (AMD EPYC).", "r²SCAN single point with independent-particle optics, 2 runs (6 atoms, 294 k-points, spin-polarised): 40 s (1 k-point for the optics, 20 empty bands) and 6.5 min (38 empty bands) on 4 vCPUs (AMD EPYC).", "Together these used 54 vCPU-minutes."]}}